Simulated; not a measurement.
{"formula": "Cs2AgF4", "space_group": "I4/mmm", "property": "dielectric response", "method": {"name": "PBEsol+U (U = 5 eV on Ag) perturbation theory, at 0 K", "program": "dft", "known_error": "In our tests of PBEsol on magnetic insulators, nearly all with a U, the electronic permittivity was typically 17% above the measured one (17 crystals, whose mean errors ran from 5 to 40%), and the static one typically 15% off, mostly too high, and at worst by about 43% (19, many measured at room temperature), but no tested crystal had a moment on a 4d or 5d metal."}, "notes": ["HSE06, or a U, can also open a gap in a crystal that is really a metal, and an insulator's response then doesn't apply to it.", "The remaining notes are on the crystal's structure and ground state.", "A real form can lie above another if it is made at high pressure or temperature. DFT can also misrank two forms, as r²SCAN puts rutile above anatase, and hcp Co above bcc.", "Without a U, r²SCAN can turn an insulating oxide or halide with moments into a metal.", "r²SCAN can give a metal moments that are too large, or that the real one lacks, and can choose the wrong order."], "caution": "Some of these results are doubtful; see the notes after them.", "structure": {"cell": {"a": 4.501, "c": 14.425}, "sites": [["Cs", "4e", 0, 0, 0.3564], ["Ag", "2a", 0, 0, 0], ["F", "4c", 0, 0.5, 0], ["F", "4e", 0, 0, 0.1485]], "relaxed_in": "r²SCAN", "starting_structure": "a calculated one from the Materials Project"}, "values": {"static_permittivity": null, "electronic_permittivity": null, "ionic_permittivity": null, "refractive_index": null, "principal_refractive_indices": null, "birefringence": null, "reflectance_below_the_gap": null, "electronic_polarisability_Å3_per_formula_unit": null, "static_permittivity_tensor": null, "electronic_permittivity_tensor": null, "born_charges_e": null, "infrared_active_frequencies_cm-1": null, "permittivity_that_each_adds": null, "other_optical_frequencies_cm-1": null, "highest_polar_longitudinal_frequency_cm-1": null}, "ground_state": {"method": "r²SCAN", "program": "dft", "energy_above_hull_meV_per_atom": 12, "magnetic_order": "ferromagnetic", "kind_of_order_is_decided_in_this_method": false}, "notes_on_the_results": {"notes": ["No permittivity is given. In r²SCAN the gap is under 0.3 eV, so the crystal was relaxed again in PBEsol+U, with a U of 5 eV on Ag. These results are for that crystal, and the structure that is given is the one from which it began. The new cell is 0.2% larger. In PBEsol+U the crystal has no gap, so it screens a steady field completely.", "The crystal has no gap in r²SCAN, and a separate run found one of 0.32 eV in HSE06.", "The remaining notes are on the crystal's structure and ground state.", "The crystal lies 12 meV per atom above another structure of this formula, one from the Materials Project in space group Cmce.", "The magnetic order is undecided, since the lowest states are too close to rank with confidence.", "The Ag ions lie on a symmetry axis and, by a rough count from the net moment, may have their d level partly filled, and no run started from a Jahn–Teller distortion that alternates from ion to ion. So r²SCAN could have missed a gap that needs such a distortion, or an order of the orbitals or charges."]}, "run_times": {"this_property": ["PBEsol+U single point, 5 runs (7 atoms, spin-polarised): from 7 s (75 k-points) to 26 s (800 k-points) on 4 vCPUs (Intel Xeon), summing to 55 s.", "PBEsol+U search for the lowest filling of the orbitals, 2 runs (7 atoms, spin-polarised, light settings): 6 s (25 k-points) and 7 s (32 k-points) on 4 vCPUs (Intel Xeon).", "PBEsol+U relaxation (7 atoms, 256 k-points, spin-polarised, 8 steps): 33 s on 4 vCPUs (Intel Xeon).", "PBEsol+U single point with band energies, 2 runs (7 atoms, 800 k-points, spin-polarised): 14 s (bands at 153 k-points) and 26 s (bands at 544 k-points) on 16 vCPUs (Intel Xeon).", "PBEsol+U single point with band energies, 4 runs (7 atoms, 800 k-points, spin-polarised): from 11 s (bands at 23 k-points) to 32 s (bands at 10 k-points) on 4 vCPUs, summing to 1.8 min.", "Together these used 24 vCPU-minutes."]}}